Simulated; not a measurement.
{"formula": "SrNbIr", "space_group": "P4/nmm", "property": "relaxed structure and formation energy", "method": {"name": "r²SCAN", "program": "dft", "known_error": "On alloys and other crystals with few anions or none in our tests, it missed measured formation enthalpies by 0.05 eV per atom and volumes by 1.5% on average. Its competing phases and elements may have used any of our builds. Put on one zero, their energies agreed within 0.13 meV per atom in nine of ten, but about one magnetic run in fifty ended in another state."}, "notes": ["A learned potential took the relaxation's first steps, and DFT finished it. No distortion of lower symmetry was looked for, except any that an order of spins or orbitals brings, so the crystal may be unstable against one.", "The values with spin–orbit coupling rest on a further run, with no atom moved. All the others leave it out.", "The hull is built from a list of measured and predicted phases of these elements, in the same method. Most of those were relaxed by a learned potential and then loosely by DFT, which in a few left the potential's cell as it was.", "In our tests the cohesive energies of 22 transition metals missed by 0.4 eV per atom on average, and a compound carries its elements' errors in proportion.", "The states at the Fermi level are averaged over about 0.1 eV.", "Our list of phases has no other structure of this formula, so none was compared."], "values": {"formation_energy_eV_per_atom": -0.396, "energy_above_hull_meV_per_atom": 14, "cohesive_energy_eV_per_atom": 5.51, "band_gap_eV": 0.0, "states_at_fermi_level_per_eV_per_atom": 0.7, "unenhanced_sommerfeld_coefficient_mJ_per_K2_per_mol_of_atoms": 1.64, "density_g_per_cm3": 8.1, "volume_Å3_per_atom": 25.46, "magnetic_order": "none", "formation_energy_with_spin_orbit_eV_per_atom": -0.398, "band_gap_with_spin_orbit_eV": 0.0, "states_at_fermi_level_with_spin_orbit_per_eV_per_atom": 0.72, "dimensions_of_bonding": 3, "is_polar": false, "nearest_neighbours_Å": {"Nb–Ir": 2.57, "Sr–Nb": 3.46}, "neighbours": {"Sr": "4 Nb at 3.46 Å, 6 Ir (4 at 3.52, 1 at 3.55 and 1 at 3.80 Å) and 4 Sr at 3.87 Å", "Nb": "4 Ir at 2.57 Å, 4 Nb at 3.22 Å and 4 Sr at 3.46 Å", "Ir": "4 Nb at 2.57 Å and 5 Sr (4 at 3.52 and 1 at 3.55 Å)"}, "lowest_mixture_of_other_formulas": [{"formula": "NbIr", "space_group": "Cmcm", "share_of_atoms": 0.5, "formation_energy_eV_per_atom": -0.59}, {"formula": "Sr6Ir", "space_group": "Pnma", "share_of_atoms": 0.389, "formation_energy_eV_per_atom": -0.158, "structure_is_from": "Alexandria"}, {"formula": "Nb3Ir", "space_group": "Pm-3n", "share_of_atoms": 0.111, "formation_energy_eV_per_atom": -0.487, "structure_is_from": "the Materials Project"}], "energy_above_that_mixture_meV_per_atom": 14}, "structure": {"origin_choice": 2, "cell": {"a": 4.561, "c": 7.346}, "sites": [["Sr", "2c", 0.25, 0.25, 0.3548], ["Nb", "2a", 0.75, 0.25, 0], ["Ir", "2c", 0.25, 0.25, 0.8379]], "relaxed_in": "r²SCAN", "before_relaxation": {"source": "a calculated one from the Alexandria database", "space_group": "P4/nmm", "origin_choice": 2, "cell": {"a": 4.589, "c": 7.336}, "sites": [["Sr", "2c", 0.25, 0.25, 0.3546], ["Nb", "2a", 0.75, 0.25, 0], ["Ir", "2c", 0.25, 0.25, 0.8358]]}}, "notes_on_the_results": {"notes": ["The formation energy is relative to fcc Sr (ferromagnetic in r²SCAN, unlike the real metal; the moments lower that metal by about 8 meV per Sr atom), bcc Nb and fcc Ir.", "No lower state came from starting with parallel or opposed spins."]}, "run_times": {"relaxation_and_ground_state": ["The learned potential PET-MAD, first guess at the structure, which DFT may not use (6 atoms): 12 s on 4 vCPUs (AMD EPYC).", "r²SCAN single point, 16 runs: from 7 s (6 atoms, 216 k-points, light settings) to 32 s (12 atoms, 128 k-points, spin-polarised, light settings) on 4 vCPUs (AMD EPYC), summing to 4.2 min.", "r²SCAN single point (12 atoms, 108 k-points, spin-polarised, light settings): 12 s on 16 vCPUs (AMD EPYC).", "r²SCAN relaxation (6 atoms, 256 k-points, 7 steps): 20 s on 4 vCPUs (AMD EPYC).", "r²SCAN single point with band energies (6 atoms, 294 k-points, bands at 157 k-points): 14 s on 4 vCPUs (AMD EPYC).", "r²SCAN single point with density of states (6 atoms, 128 k-points, 1,024-point k-mesh for the density of states): 17 s on 4 vCPUs (AMD EPYC).", "r²SCAN+SOC single point with density of states (6 atoms, 128 k-points, 1,024-point k-mesh for the density of states): 18 s on 16 vCPUs (AMD EPYC).", "Together these used 29 vCPU-minutes."]}}